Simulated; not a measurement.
{"formula": "CeCoAl4", "space_group": "Pmma", "property": "a calculation that gave no result", "of": {"calculation": "small strains"}, "method": {"name": "small strains, for the crystal as relaxed in r²SCAN", "program": "The DFT code for the ground state"}, "notes": ["The remaining notes are on the crystal's structure and ground state.", "r²SCAN leaves the 4f electron of trivalent Ce at the Fermi level, which can make an insulator a metal. A partly filled 4f shell has several states in r²SCAN, and a calculation can end in one that is up to 0.1 eV per atom above the lowest. r²SCAN puts the magnetic metals Cr, Fe and Co too low in energy beside many of their compounds, so one that has been made can seem unstable, most of all where that element is among its competing phases.", "r²SCAN can give a metal moments that are too large, or that the real one lacks, and can choose the wrong order."], "caution": "The crystal's structure or ground state is in some doubt; see the notes after the results.", "structure": {"cell": {"a": 7.586, "b": 4.035, "c": 6.864}, "sites": [["Ce", "2e", 0.25, 0, 0.3826], ["Co", "2e", 0.25, 0, 0.8108], ["Al", "2a", 0, 0, 0], ["Al", "2f", 0.25, 0.5, 0.0414], ["Al", "4j", 0.0699, 0.5, 0.7029]], "relaxed_in": "r²SCAN", "starting_structure": "a calculated one from the Materials Project"}, "ground_state": {"method": "r²SCAN", "program": "dft", "energy_above_hull_meV_per_atom": 5, "magnetic_order": "ferromagnetic", "kind_of_order_is_decided_in_this_method": false}, "notes_on_the_results": {"notes": ["A strained cell's electrons did not reach self-consistency.", "The remaining notes are on the crystal's structure and ground state.", "Learned potentials relaxed some other structures of this formula and put them higher, and DFT didn't calculate them, so one may still be lower.", "The magnetic order is undecided, since the states that were compared may fill their orbitals differently."]}, "run_times": {"this_calculation": ["r²SCAN relaxation in a fixed cell for the elastic constants, 2 runs (12 atoms, 1,530 k-points, spin-polarised): 13 min (5 steps) and 14 min (4 steps) on 16 vCPUs (AMD EPYC).", "r²SCAN relaxation in a fixed cell for the elastic constants, with its SCF unconverged, 4 runs (12 atoms, 1,530 k-points, spin-polarised): from 12 min to 24 min (1 step) on 16 vCPUs (AMD EPYC), summing to 74 min.", "Together these used 27 vCPU-hours."]}}